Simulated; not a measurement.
{"material": "amorphous SiO₂/largely crystalline HfO₂ with an oxide layer of 50% Al and 50% Be, at 3.6×10¹⁴ cations/cm²", "family": "thinner and thicker dipole layers between amorphous silica and largely crystalline hafnia", "design": {"dopant": "Be", "codopant": "Al", "share": 50, "cations": 4}, "added_cations_1e14_per_cm2": {"Al": 1.81, "Be": 1.81}, "method": "Learned potentials made this structure. NEP89 quenched the two films, and PET-MAD relaxed them, and then, with every mass set to 25 u, melted the middle of the stack at 5000 K, held it at 3200 K for 4.5 ps, cooled it to 1400 K in 9 ps and then to 100 K, and relaxed it. r²SCAN at 500 eV (PAW, Γ point, dipole correction) then relaxed it for up to 12 steps, towards 0.12 eV/Å. Atoms tagged 0 stayed where the potentials put them, and those tagged 2 moved as one body. The undoped stacks' and crystalline oxides' values were calculated beforehand in the DFT code, with the same PAW files. A threshold shift is the vacuum step of a blank, which is the same stack with a layer of HfO₂, less this stack's. The blank's layer has as many cations as this one. What HSE06 adds to the blank is taken from a blank with eight. No cell was tested for whether bonds still join the silica to the hafnia.", "check_against_measurements": "At this dose the method failed its check. With La, Al and Y, mean shifts from the blank were 0.165 V off, where predicting no shift gives 0.166, though the three came out in the measured order. From the stack with no layer, which wasn't the check's zero, they were 0.05 V off. The measured values were interpolated or scaled from other doses, and the other elements and quantities are unchecked at this one. Measured with Al alone, in other stacks: +40 mV for each 10¹⁴/cm² (Suarez-Segovia et al., IEEE Electron Device Letters), and +0.12 V for 0.56 nm of its oxide (Zheng et al., IEEE Transactions on Electron Devices, 2022). No measured shift was compared for Be.", "limits": "There is no silicon channel, gate metal or fixed charge, and the layer was put at the interface by hand. The potentials have no explicit long-range electrostatics. PET-MAD's energies favour large dipoles more than r²SCAN's do, so it probably exaggerates differences between layers. The slab's free faces can set its gap. The melt's height is fixed by an assumed volume for each oxide, which the added thickness mostly repeats.", "note": "This is one small glass. Its step scatters from glass to glass by 0.6 to 1.2 V, depending on the layer, so only the mean of many is a prediction. A state's shares are as the DFT code divides it among the atoms, and another division would give other shares.", "zero_of_the_shifts": "The blank only adds HfO₂ to HfO₂, which should shift nothing, yet its vacuum step lies 0.21 ± 0.05 V from that of the stack with no layer, for an unknown cause. So the zero of these shifts is unsure by about that much, and those from the blank were mostly more negative than the measured ones.", "threshold_shift_of_all_cells_V": {"mean": 0.135, "standard_error": 0.071, "cells": 126, "mean_from_the_stack_with_no_layer": 0.341}, "r2SCAN": {"vacuum_step_hafnia_less_silica_eV": -1.994, "slab_gap_eV": 3.782, "highest_filled_state_shares": {"O": 0.96, "Si": 0.03, "Hf": 0.0, "Be": 0.0, "Al": 0.01}, "lowest_empty_state_shares": {"O": 0.38, "Si": 0.0, "Hf": 0.61, "Be": 0.0, "Al": 0.0}, "threshold_shift_V": 0.639, "largest_force_left_eV_per_angstrom": 0.196, "dopants": {"Al": {"effective_coordination_number": 3.83, "oxygen_bond_angstrom": 1.754, "share_of_its_oxygens_on_Si": 0.75, "share_of_its_oxygens_on_Hf": 0.38}, "Be": {"effective_coordination_number": 2.93, "oxygen_bond_angstrom": 1.559, "share_of_its_oxygens_on_Si": 0.6, "share_of_its_oxygens_on_Hf": 0.6}}, "Si_O_Si_bridges": 42, "oxygens_on_one_Si": 12, "O_O_bonds": 0}, "structure_from_the_learned_potentials": {"cell_angstrom": [10.5, 10.5, 28.0], "elements": "O O O O O O Si Si O Si Si O Si Si O O O Si O O O O O Si O Si O O O O O O Si O O Si Si Si O Si O O O O Si O O O Si O O Si Si Si O Si O O O Si O Si O O O Si O O O Si O O O Hf O Hf O O Hf O O O O O Hf Hf O O O O O O Hf O Hf O O O O Hf O O O O O O Hf Hf Hf Hf O O Hf O O O Hf Hf O O O Hf O O O Hf Hf Hf O Hf O O O Hf Hf O O Hf O O O O O Hf Be Be Al O O O Al O O", "tags": "010010110101110000001111100001100101110110010101000011100010001111111111211221122212122212112112111122211112121122222122212122222121121112112111111111111", "positions_angstrom": [[6.141, 8.973, 7.705], [10.147, 0.691, 15.358], [9.391, 1.949, 9.465], [10.166, 5.298, 6.659], [1.03, 7.78, 10.226], [6.963, 2.756, 8.818], [8.333, 3.175, 9.572], [0.627, 7.915, 14.301], [1.742, 6.793, 5.887], [4.553, 10.34, 10.768], [8.683, 5.002, 7.265], [8.493, 0.423, 11.506], [8.939, 3.213, 12.437], [1.413, 2.563, 12.222], [5.403, 3.307, 6.86], [3.148, 7.397, 8.064], [1.824, 9.548, 8.388], [3.17, 6.574, 6.659], [3.683, 3.306, 8.838], [4.172, 9.455, 9.454], [1.625, 3.652, 13.398], [6.312, 1.195, 13.175], [9.514, 6.386, 11.175], [3.975, 2.769, 10.332], [4.289, 6.312, 10.997], [0.199, 6.823, 6.41], [8.494, 9.266, 6.981], [4.538, 7.1, 5.931], [6.724, 8.22, 5.41], [4.737, 1.365, 10.236], [1.685, 5.938, 11.853], [7.877, 6.436, 7.044], [0.592, 8.653, 8.975], [2.521, 2.671, 11.07], [10.077, 9.801, 9.459], [9.002, 0.418, 9.948], [0.491, 6.989, 11.498], [8.023, 8.238, 14.278], [7.638, 0.006, 9.219], [8.183, 5.983, 12.032], [4.132, 9.929, 14.58], [3.407, 5.007, 6.911], [8.854, 4.558, 8.839], [8.666, 4.724, 12.948], [5.357, 8.448, 6.348], [6.894, 5.785, 11.045], [4.016, 9.436, 6.69], [5.822, 2.717, 16.106], [8.147, 7.855, 6.199], [7.968, 3.675, 6.58], [6.979, 1.038, 6.872], [7.304, 10.127, 7.693], [3.258, 6.452, 12.234], [5.431, 5.332, 10.42], [7.904, 7.095, 13.174], [4.506, 4.257, 7.826], [0.11, 7.644, 7.811], [5.345, 5.358, 8.74], [3.569, 5.611, 13.573], [3.329, 9.028, 8.139], [9.567, 7.525, 5.431], [6.842, 2.643, 7.208], [7.95, 3.202, 11.146], [8.649, 2.305, 13.776], [1.414, 1.212, 13.152], [7.107, 0.053, 12.344], [5.008, 3.858, 10.971], [1.816, 8.961, 14.715], [3.126, 7.975, 12.577], [9.317, 2.074, 15.234], [0.288, 8.042, 12.724], [10.381, 2.871, 11.775], [10.402, 3.655, 22.588], [1.493, 7.38, 18.554], [10.323, 0.318, 18.888], [10.401, 10.345, 21.063], [5.151, 9.227, 20.776], [6.928, 5.246, 18.924], [5.326, 6.7, 18.441], [5.15, 6.505, 20.576], [5.152, 3.975, 20.766], [6.899, 3.656, 22.586], [3.576, 5.545, 18.98], [8.651, 9.23, 20.77], [5.169, 1.294, 18.443], [6.901, 5.094, 21.056], [10.403, 6.461, 22.528], [10.399, 1.212, 22.54], [6.931, 2.491, 18.605], [1.65, 9.225, 20.771], [8.732, 5.04, 16.916], [4.116, 7.904, 17.465], [1.65, 7.753, 22.16], [3.479, 0.147, 18.964], [3.488, 4.414, 17.337], [8.652, 3.98, 20.774], [10.297, 5.175, 18.958], [10.454, 3.215, 15.394], [1.735, 5.871, 17.301], [3.374, 9.501, 16.462], [5.158, 1.254, 20.579], [8.651, 6.508, 20.574], [3.398, 8.901, 22.59], [6.83, 10.486, 18.97], [3.438, 10.44, 11.899], [2.305, 0.838, 16.464], [5.227, 1.226, 14.834], [1.651, 2.506, 22.165], [6.993, 3.87, 17.193], [5.15, 7.754, 22.163], [3.757, 2.716, 18.227], [0.961, 2.829, 17.947], [10.403, 5.092, 21.057], [3.401, 6.459, 22.532], [1.655, 6.502, 20.574], [10.399, 8.903, 22.587], [3.401, 10.34, 21.062], [8.669, 6.428, 18.495], [6.9, 6.462, 22.531], [6.901, 8.904, 22.589], [8.652, 1.26, 20.579], [1.66, 0.991, 18.395], [1.653, 3.973, 20.77], [10.12, 7.744, 18.318], [3.402, 3.653, 22.587], [3.402, 5.091, 21.057], [8.65, 7.758, 22.158], [5.152, 2.508, 22.161], [3.403, 1.211, 22.531], [8.435, 0.938, 18.342], [1.647, 1.253, 20.582], [7.087, 7.741, 18.126], [8.44, 9.912, 16.926], [6.901, 10.346, 21.064], [1.792, 2.08, 14.926], [2.231, 4.083, 15.768], [5.056, 0.196, 16.755], [8.651, 2.507, 22.165], [5.298, 5.21, 16.992], [7.168, 8.008, 15.589], [6.905, 1.213, 22.539], [3.675, 2.215, 14.424], [1.774, 9.149, 17.721], [0.296, 4.435, 17.072], [9.521, 9.875, 15.824], [7.444, 8.686, 16.923], [3.003, 9.507, 13.283], [0.893, 6.373, 14.701], [7.702, 9.628, 13.555], [8.414, 2.232, 16.592], [2.061, 5.103, 14.242], [9.642, 8.487, 14.941], [6.005, 9.833, 11.385]]}, "structure_after_r2SCAN": {"cell_angstrom": [10.5, 10.5, 28.0], "elements": "O O O O O O Si Si O Si Si O Si Si O O O Si O O O O O Si O Si O O O O O O Si O O Si Si Si O Si O O O O Si O O O Si O O Si Si Si O Si O O O Si O Si O O O Si O O O Si O O O Hf O Hf O O Hf O O O O O Hf Hf O O O O O O Hf O Hf O O O O Hf O O O O O O Hf Hf Hf Hf O O Hf O O O Hf Hf O O O Hf O O O Hf Hf Hf O Hf O O O Hf Hf O O Hf O O O O O Hf Be Be Al O O O Al O O", "tags": "010010110101110000001111100001100101110110010101000011100010001111111111211221122212122212112112111122211112121122222122212122222121121112112111111111111", "positions_angstrom": [[6.141, 8.973, 7.705], [10.266, 0.837, 15.385], [9.391, 1.949, 9.465], [10.166, 5.298, 6.659], [1.092, 7.786, 10.208], [6.963, 2.756, 8.818], [8.338, 3.176, 9.559], [0.732, 7.993, 14.285], [1.742, 6.793, 5.887], [4.542, 10.353, 10.769], [8.683, 5.002, 7.265], [8.493, 0.45, 11.498], [8.99, 3.286, 12.379], [1.436, 2.685, 12.191], [5.403, 3.307, 6.86], [3.148, 7.397, 8.064], [1.824, 9.548, 8.388], [3.17, 6.574, 6.659], [3.683, 3.306, 8.838], [4.172, 9.455, 9.454], [1.665, 3.758, 13.377], [6.366, 1.277, 13.223], [9.627, 6.37, 11.198], [4.016, 2.799, 10.33], [4.393, 6.344, 11.01], [0.199, 6.823, 6.41], [8.494, 9.266, 6.981], [4.538, 7.1, 5.931], [6.724, 8.22, 5.41], [4.742, 1.377, 10.247], [1.827, 6.014, 11.891], [7.877, 6.436, 7.044], [0.592, 8.653, 8.975], [2.576, 2.749, 11.078], [10.077, 9.801, 9.459], [9.003, 0.42, 9.943], [0.596, 7.004, 11.498], [8.12, 8.315, 14.25], [7.638, 0.006, 9.219], [8.252, 6.035, 12.015], [4.232, 10.053, 14.601], [3.407, 5.007, 6.911], [8.854, 4.558, 8.839], [8.654, 4.765, 12.954], [5.357, 8.448, 6.348], [6.975, 5.82, 11.01], [4.016, 9.436, 6.69], [5.5, 2.85, 16.49], [8.147, 7.855, 6.199], [7.968, 3.675, 6.58], [6.979, 1.038, 6.872], [7.304, 10.127, 7.693], [3.41, 6.478, 12.279], [5.503, 5.35, 10.406], [8.007, 7.183, 13.129], [4.506, 4.257, 7.826], [0.11, 7.644, 7.811], [5.345, 5.358, 8.74], [3.701, 5.588, 13.593], [3.329, 9.028, 8.139], [9.567, 7.525, 5.431], [6.842, 2.643, 7.208], [7.962, 3.229, 11.13], [8.768, 2.306, 13.663], [1.386, 1.344, 13.119], [7.121, 0.115, 12.362], [5.075, 3.875, 10.954], [1.896, 9.066, 14.676], [3.378, 7.981, 12.707], [9.382, 2.185, 15.148], [0.408, 8.076, 12.705], [10.437, 3.056, 11.688], [10.588, 3.764, 22.472], [1.826, 7.512, 18.417], [10.47, 0.406, 18.823], [10.586, 10.454, 20.947], [5.337, 9.336, 20.66], [7.095, 5.348, 18.816], [5.465, 6.779, 18.344], [5.336, 6.614, 20.46], [5.337, 4.084, 20.65], [7.084, 3.765, 22.47], [3.876, 5.485, 18.874], [8.836, 9.339, 20.654], [5.304, 1.501, 18.319], [7.086, 5.203, 20.941], [10.589, 6.57, 22.412], [10.584, 1.321, 22.424], [7.123, 2.658, 18.552], [1.835, 9.334, 20.655], [8.858, 5.161, 16.827], [3.993, 7.939, 17.613], [1.836, 7.862, 22.044], [3.683, 0.188, 18.8], [3.74, 4.344, 17.222], [8.837, 4.089, 20.658], [10.396, 5.217, 18.866], [10.48, 3.355, 15.309], [1.981, 5.873, 17.309], [3.533, 9.664, 16.542], [5.344, 1.363, 20.463], [8.836, 6.617, 20.458], [3.583, 9.01, 22.474], [6.998, 10.654, 18.862], [3.406, 10.434, 11.888], [2.523, 0.985, 16.395], [5.248, 1.332, 14.85], [1.836, 2.615, 22.049], [7.117, 4.04, 17.156], [5.336, 7.863, 22.047], [3.613, 2.726, 18.333], [0.836, 2.813, 17.79], [10.588, 5.201, 20.941], [3.587, 6.568, 22.416], [1.841, 6.612, 20.458], [10.585, 9.012, 22.471], [3.586, 10.448, 20.946], [8.868, 6.576, 18.381], [7.086, 6.571, 22.415], [7.087, 9.012, 22.473], [8.837, 1.369, 20.463], [1.808, 1.132, 18.32], [1.838, 4.082, 20.654], [10.41, 7.733, 18.12], [3.588, 3.762, 22.471], [3.587, 5.2, 20.941], [8.836, 7.867, 22.043], [5.338, 2.617, 22.045], [3.589, 1.32, 22.415], [8.604, 1.076, 18.246], [1.832, 1.362, 20.466], [7.221, 7.86, 18.089], [8.585, 10.006, 16.866], [7.087, 10.455, 20.948], [1.822, 2.158, 14.88], [2.327, 4.106, 15.748], [5.29, 0.262, 16.717], [8.837, 2.616, 22.05], [5.488, 5.381, 16.847], [7.297, 8.075, 15.578], [7.091, 1.322, 22.423], [3.732, 2.297, 14.338], [1.836, 9.357, 17.62], [0.431, 4.546, 17.001], [9.676, 9.973, 15.792], [7.564, 8.816, 16.888], [3.122, 9.527, 13.323], [1.02, 6.459, 14.73], [7.741, 9.702, 13.564], [8.316, 2.324, 16.378], [2.16, 5.163, 14.242], [9.749, 8.59, 14.887], [5.993, 9.89, 11.435]]}, "run_times": ["melt and quench of 2 cells with the learned potential PET-MAD, 64 runs (153 atoms): 2,022 to 5,559 s each on 4 vCPUs (AMD EPYC, Intel Xeon).", "r²SCAN relaxation, 128 runs (153 atoms): 87 to 717 s each on 16 vCPUs (AMD EPYC, Intel Xeon).", "HSE06 single point, 4 runs (153 atoms): 352 to 826 s each on 16 vCPUs (AMD EPYC, Intel Xeon)."]}